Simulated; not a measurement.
{"formula": "ZrPt4Al3", "space_group": "R-3m", "property": "relaxed structure and formation energy", "method": {"name": "r²SCAN", "program": "our DFT code", "known_error": "On alloys and other crystals with few anions or none in our tests, it missed measured formation enthalpies by 0.05 eV per atom and volumes by 1.5% on average. Its competing phases and elements may have used any of our builds. Put on one zero, their energies agreed within 0.13 meV per atom in nine of ten, but about one magnetic run in fifty ended in another state."}, "notes": ["A learned potential took the relaxation's first steps, and DFT finished it. No distortion of lower symmetry was looked for, except any that an order of spins or orbitals brings, so the crystal may be unstable against one.", "The values with spin–orbit coupling rest on a further run, with no atom moved. All the others leave it out. In our tests on six compounds, our DFT code and VASP differed by 0.01 eV per atom on average in the coupling's effect on the formation energy.", "The hull is built from a list of measured and predicted phases of these elements, in the same method. Most of those were relaxed by a learned potential and then loosely by DFT, which in a few left the potential's cell as it was.", "In our tests the cohesive energies of 22 transition metals missed by 0.4 eV per atom on average, and a compound carries its elements' errors in proportion.", "The states at the Fermi level are averaged over about 0.1 eV.", "A label such as Pt1 counts that element's sites, in the structure's order.", "The formation energy is relative to ω-Zr (lower in r²SCAN than its usual form), fcc Pt and fcc Al.", "Our list of phases has no other structure of this formula, so none was compared."], "values": {"formation_energy_eV_per_atom": -1.087, "energy_above_hull_meV_per_atom": 87, "cohesive_energy_eV_per_atom": 5.99, "band_gap_eV": 0.0, "states_at_fermi_level_per_eV_per_atom": 0.3, "unenhanced_sommerfeld_coefficient_mJ_per_K2_per_mol_of_atoms": 0.72, "density_g_per_cm3": 12.52, "volume_Å3_per_atom": 15.79, "magnetic_order": "none", "formation_energy_with_spin_orbit_eV_per_atom": -1.063, "band_gap_with_spin_orbit_eV": 0.0, "states_at_fermi_level_with_spin_orbit_per_eV_per_atom": 0.28, "dimensions_of_bonding": 3, "is_polar": false, "nearest_neighbours_Å": {"Pt–Al": 2.49, "Zr–Pt": 2.9}, "neighbours": {"Zr": "8 Pt (6 at 2.90 and 2 at 3.20 Å) and 6 Al at 3.22 Å", "Pt1": "7 Al (3 at 2.59, 3 at 2.69 and 1 at 2.78 Å), 6 Pt (3 at 2.96 and 3 at 2.97 Å) and 1 Zr at 3.20 Å", "Pt2": "4 Al (1 at 2.49 and 3 at 2.52 Å), 3 Zr at 2.90 Å and 3 Pt at 2.96 Å", "Al1": "8 Pt (2 at 2.49 and 6 at 2.59 Å) [cube]", "Al2": "7 Pt (3 at 2.52, 3 at 2.69 and 1 at 2.78 Å), 3 Al at 3.13 Å and 3 Zr at 3.22 Å"}, "lowest_mixture_of_other_formulas": [{"formula": "PtAl", "space_group": "P2_13", "share_of_atoms": 0.5, "formation_energy_eV_per_atom": -1.11, "structure_is_from": "the Materials Project"}, {"formula": "Pt2ZrAl", "space_group": "P6_3/mmc", "share_of_atoms": 0.5, "formation_energy_eV_per_atom": -1.237, "structure_is_from": "our own calculations"}], "energy_above_that_mixture_meV_per_atom": 87}, "structure": {"cell": {"a": 4.252, "c": 24.195}, "sites": [["Zr", "3a", 0, 0, 0], ["Pt", "6c", 0, 0, 0.1322], ["Pt", "6c", 0, 0, 0.3971], ["Al", "3b", 0, 0, 0.5], ["Al", "6c", 0, 0, 0.247]], "relaxed_in": "r²SCAN", "before_relaxation": {"source": "a calculated one from the Alexandria database", "space_group": "R-3m", "cell": {"a": 4.293, "c": 24.175}, "sites": [["Zr", "3a", 0, 0, 0], ["Pt", "6c", 0, 0, 0.1318], ["Pt", "6c", 0, 0, 0.3962], ["Al", "3b", 0, 0, 0.5], ["Al", "6c", 0, 0, 0.2484]]}}, "notes_on_the_results": {"notes": ["No lower state came from starting with parallel or opposed spins."]}, "run_times": {"relaxation_and_ground_state": ["The learned potential PET-MAD, first guess at the structure, which DFT may not use (8 atoms): 15 s on 4 vCPUs (AMD EPYC).", "Our DFT code, r²SCAN single point, 7 runs (8 atoms): from 9 s (392 k-points, light settings) to 16 s (338 k-points, spin-polarised, light settings) on 4 vCPUs (AMD EPYC), summing to 79 s.", "Our DFT code, r²SCAN single point, 3 runs (16 atoms, spin-polarised, light settings): from 9 s (169 k-points) to 16 s (196 k-points) on 16 vCPUs (AMD EPYC), summing to 39 s.", "Our DFT code, r²SCAN relaxation, 2 runs (8 atoms): 7 s (392 k-points, 6 steps) and 9 s (722 k-points, 4 steps) on 16 vCPUs (AMD EPYC).", "Our DFT code, r²SCAN single point with band energies (8 atoms, 432 k-points, bands at 213 k-points): 7 s on 16 vCPUs (AMD EPYC).", "Our DFT code, r²SCAN single point with density of states (8 atoms, 196 k-points, 1,568-point k-mesh for the density of states): 13 s on 4 vCPUs (AMD EPYC).", "Our DFT code, r²SCAN+SOC single point with density of states (8 atoms, 196 k-points, 1,568-point k-mesh for the density of states): 14 s on 16 vCPUs (AMD EPYC).", "Together these used 27 vCPU-minutes."]}}